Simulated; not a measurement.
{"formula": "LaLuO3", "space_group": "R-3", "property": "electronic permittivity and Born charges", "method": {"name": "HSE06 perturbation theory, with the ions held, on the structure from r²SCAN", "program": "dft", "known_error": "In our tests of HSE06 on 19 crystals without moments, the electronic permittivity was typically 2% from the measured one, and at worst 35% too low."}, "notes": ["The indices and the reflectance, at normal incidence, hold well below the gap and above the vibrations, and the polarisability is by Clausius and Mossotti's relation. A single permittivity is a mean over directions, and the single index and the reflectance follow from the mean electronic permittivity. The principal indices are listed lowest first, and the birefringence is their spread.", "Tensors have x along a and y in the plane of a and b, and a Born tensor is that of the atom at its site's listed position, with a row for each direction of the field.", "The structure's stability wasn't tested in HSE06.", "The remaining notes are on the crystal's structure and ground state.", "The gap in r²SCAN is typically 20 to 30% too narrow, by our tests."], "caution": "The crystal's structure or ground state is in some doubt; see the notes after the results.", "structure": {"cell": {"a": 5.89, "c": 15.474}, "sites": [["La", "6c", 0, 0, 0.1321], ["Lu", "6c", 0, 0, 0.3516], ["O", "18f", 0.0273, 0.3038, 0.2538]], "relaxed_in": "r²SCAN", "starting_structure": "a calculated one from the Open Quantum Materials Database"}, "values": {"electronic_permittivity": 3.87, "refractive_index": 1.97, "principal_refractive_indices": [1.937, 1.981, 1.981], "birefringence": 0.043, "reflectance_below_the_gap": 0.106, "electronic_polarisability_Å3_per_formula_unit": 9.04, "electronic_permittivity_tensor": [[3.92, 0, 0], [0, 3.92, 0], [0, 0, 3.75]], "born_charges_e": [{"site": "La", "mean": 4.1, "tensor": [[4.26, 0.03, 0], [-0.03, 4.26, 0], [0, 0, 3.79]]}, {"site": "Lu", "mean": 3.63, "tensor": [[3.73, -0.06, 0], [0.06, 3.73, 0], [0, 0, 3.44]]}, {"site": "O", "mean": -2.58, "tensor": [[-2.67, 0.18, -0.53], [0.15, -2.65, -0.32], [-0.56, -0.37, -2.41]]}]}, "ground_state": {"method": "r²SCAN", "program": "dft", "energy_above_hull_meV_per_atom": 74, "magnetic_order": "none"}, "notes_on_the_results": {"notes": ["The remaining notes are on the crystal's structure and ground state.", "The crystal lies 74 meV per atom above another structure of this formula, one from the Materials Project in space group Pnma."]}, "run_times": {"this_property": ["HSE06 single point (10 atoms, 16 k-points): 6 s on 16 vCPUs (AMD EPYC).", "HSE06 DFPT permittivity and Born charges with their ground state (10 atoms, 16 k-points, further k-points of its own for the field's response): 20 s on 16 vCPUs (AMD EPYC).", "Together these used 6.9 vCPU-minutes."]}}